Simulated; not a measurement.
{"formula": "Ce2NpZrN4", "space_group": "P2/m", "property": "band gap", "method": {"name": "HSE06, without phonons or spin–orbit coupling", "program": "dft", "known_error": "In our tests HSE06 left no gap in two magnets that are measured to have one of about 1 eV or more."}, "notes": ["The calculation keeps the crystal's symmetry, so it could miss a gap that needs orbitals or charges to order, or atoms to pair.", "The remaining notes are on the crystal's structure and ground state.", "r²SCAN leaves the 4f electron of trivalent Ce at the Fermi level, which can make an insulator a metal. A partly filled 4f shell has several states in r²SCAN, and a calculation can end in one that is up to 0.1 eV per atom above the lowest.", "A partly filled 5f shell has several states in r²SCAN, and a calculation can end in one that is up to 0.1 eV per atom above the lowest, with another gap and another ranking of the magnetic orders. In our tests, r²SCAN's volumes for metals with moments on uranium, plutonium or americium ran from 6% too small to 15% too large.", "The ground state's moments on neptunium are the spins alone, without the orbital moments that spin–orbit coupling brings. The real moments on neptunium, and their order, may be quite different, and in many such metals they vanish.", "DFT can miss strong correlation in the 5f bands of neptunium, so the real states at the Fermi level may be quite different.", "r²SCAN can give a metal moments that are too large, or that the real one lacks, and can choose the wrong order."], "caution": "The crystal's structure or ground state is in some doubt; see the notes after the results.", "values": {"band_gap_eV": 0.0}, "structure": {"cell": {"a": 5.975, "b": 3.438, "c": 6.044, "beta": 108.88}, "sites": [["Ce", "1a", 0, 0, 0], ["Ce", "1e", 0.5, 0.5, 0], ["Np", "1f", 0, 0.5, 0.5], ["Zr", "1g", 0.5, 0, 0.5], ["N", "2m", 0.2563, 0, 0.7259], ["N", "2n", 0.2691, 0.5, 0.2781]], "relaxed_in": "r²SCAN", "starting_structure": "a calculated one from the Alexandria database"}, "ground_state": {"method": "r²SCAN", "program": "dft", "energy_above_hull_meV_per_atom": 5, "band_gap_eV": 0.0, "band_gap_with_spin_orbit_eV": 0.0, "magnetic_order": "antiferromagnetic", "kind_of_order_is_decided_in_this_method": false}, "notes_on_the_results": {"notes": ["The remaining notes are on the crystal's structure and ground state.", "The magnetic order is undecided, since the lowest states are too close to rank with confidence."]}, "run_times": {"this_property": ["HSE06 single point with band energies, 2 runs (16 atoms, 70 k-points, bands at 14 k-points, spin-polarised): 21 to 36 min each on 16 vCPUs (Intel Xeon).", "PBEsol+U single point, 3 runs (16 atoms, 18 k-points, spin-polarised): 44 s to 4.1 min each on 4 vCPUs (Intel Xeon), summing to 6.1 min.", "PBEsol+U search for the lowest filling of the orbitals (16 atoms, 18 k-points, spin-polarised, light settings): 7.2 min on 4 vCPUs (Intel Xeon).", "HSE06 single point with band energies, with its SCF unconverged, 4 runs (16 atoms, 70 k-points, bands at 14 k-points, spin-polarised): 9.6 to 14 min each on 16 vCPUs (Intel Xeon), summing to 45 min.", "Together these used 28 vCPU-hours."]}}